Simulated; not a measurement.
{"formula": "YRh4Bi", "space_group": "F-43m", "property": "Bader charges", "method": {"name": "r²SCAN, with Bader's analysis of the density", "program": "our DFT code", "known_error": "In our tests on over 100 crystals, our DFT code's and VASP's mean charges of an element differed by 0.01 e in the median, and by about 0.3 e at most, in perchlorates, where our DFT code's match a calculation with all the electrons."}, "notes": ["A Bader charge is not an oxidation state: in a salt it's usually smaller, and in an alloy it also counts how the atoms share the space.", "Our own script averages the atoms' charges, and gives any maximum of the density on a bond between two like atoms of a non-metal or metalloid to those atoms.", "Electrons between the atoms, as in an electride, count as an atom's unless the density has a maximum there.", "The values leave out spin–orbit coupling."], "values": {"mean_charges_e": {"Y": 1.72, "Rh": -0.52, "Bi": 0.36}, "mean_basin_volumes_Å3": {"Y": 14.1, "Rh": 17.4, "Bi": 21.7}}, "structure": {"cell": {"a": 7.498}, "sites": [["Y", "4a", 0, 0, 0], ["Rh", "16e", 0.6243, 0.6243, 0.6243], ["Bi", "4c", 0.25, 0.25, 0.25]], "relaxed_in": "r²SCAN", "starting_structure": "a calculated one from the Alexandria database"}, "ground_state": {"method": "r²SCAN", "program": "our DFT code", "energy_above_hull_meV_per_atom": 76, "magnetic_order": "none"}, "run_times": {"this_property": ["Our DFT code, r²SCAN single point with Bader charges (6 atoms, 1,024 k-points): 10 s on 4 vCPUs (AMD EPYC)."]}}